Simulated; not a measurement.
{"formula": "KNpF6", "space_group": "P-31c", "property": "refractive index and optical absorption", "method": {"name": "r²SCAN by independent particles, moved to HSE06's gap, without excitons, local fields, phonons or spin–orbit coupling", "program": "dft", "known_error": "In our test on PbTe, whose gap spin–orbit coupling nearly closes, this method falsely made it a solar cell of 28% efficiency."}, "notes": ["Spin–orbit coupling, which is left out, splits a partly filled f shell, and may change the gap and this spectrum markedly.", "The onsets share the error of HSE06's gap. We have no test on such magnets, and in our tests on four magnetic dioxides of actinides HSE06 missed the measured gap by 0.3 eV on average.", "Coordinates of k are in the reciprocal axes of the conventional cell.", "The remaining notes are on the crystal's structure and ground state.", "A partly filled 5f shell has several states in r²SCAN, and a calculation can end in one that is up to 0.1 eV per atom above the lowest, with another gap and another ranking of the magnetic orders.", "The ground state's moments on neptunium are the spins alone, without the orbital moments that spin–orbit coupling brings. The real moments on neptunium, and their order, may be quite different, or they may vanish.", "r²SCAN puts the filled 5f levels of neptunium too high and the empty ones too low, so the real gap may be much wider than r²SCAN's, as it was by 1.5 to 2 eV in our tests of three dioxides.", "With spin–orbit coupling a gap in r²SCAN is usually too narrow, so it needn't be nearer the real one than the gap without.", "r²SCAN can choose the wrong magnetic order, or give one to a crystal that really has none."], "caution": "Some of these results are doubtful; see the notes after them.", "values": {"refractive_index_at_long_wavelengths": 1.45, "electronic_permittivity": 2.11, "refractive_index_at_589_nm": 1.47, "refractive_index_at_589_nm_by_polarisation": {"across c": 1.46, "along c": 1.48}, "birefringence_at_long_wavelengths": 0.016, "birefringence_at_589_nm": 0.016, "abbe_number": 55, "onset_of_direct_absorption_at_1_per_μm_eV": 6.53, "onset_above_band_gap_eV": 2.96, "onset_of_direct_absorption_at_10_per_μm_eV": 6.67, "direct_absorption_at_589_nm_per_μm": 0, "efficiency_of_an_ideal_solar_cell_0.5_μm_thick_by_direct_absorption_percent": 0.0}, "structure": {"cell": {"a": 5.459, "c": 12.385}, "sites": [["K", "2c", "1/3", "2/3", 0.25], ["Np", "2b", 0, 0, 0], ["F", "12i", 0.004, 0.3027, 0.1018]], "relaxed_in": "r²SCAN", "starting_structure": "a calculated one from the Alexandria database"}, "ground_state": {"method": "r²SCAN", "program": "dft", "energy_above_hull_meV_per_atom": 2, "magnetic_order": "ferromagnetic", "kind_of_order_is_decided_in_this_method": false}, "notes_on_the_results": {"notes": ["Spin–orbit coupling takes much of r²SCAN's gap, so this spectrum, which lacks it, may be far from the real one.", "Every transition is moved up by 2.22 eV, which makes the least direct gap 3.57 eV, as in HSE06. That is also its band gap.", "The transition across r²SCAN's least direct gap, at a point near k = (0.67, −0.33, 0.17), is forbidden or nearly so: its Kane energy 2|p|²/m is under 0.01 eV. No transition at that point up to 3.0 eV higher has a mean Kane energy of 1 eV.", "Direct absorption that is under 1 per μm, but can still matter in a thick piece, begins at the least direct gap of 3.57 eV.", "The polarisations' onsets lie close together: their spread, from where one reaches 1 per μm to where all do, is 0.02 eV.", "Up to 11 eV, the mean ε₂, smoothed by 0.1 eV, has 6 peaks, of which the lowest in energy and the most prominent are 1.2 at 6.8 eV, 1.7 at 7.3 eV, 2.8 at 8.3 eV and 3.4 at 9.2 eV.", "The shift exceeds the gap that it corrects, so the strength of the absorption near the edge is uncertain. Where that absorption is strong, the index is uncertain too, even at long wavelengths. In a magnet one shift for all transitions is crude, and those within an ion's own shell, which colour many such crystals, are missing. With Np, spin–orbit coupling could lower the edge by anything from almost nothing to about 1.2 eV, and no value from this spectrum is corrected for that. If p, d or f levels of Np form a band edge, spin–orbit coupling mixes them, which can brighten a weak or forbidden transition, though not one that parity forbids. r²SCAN misplaces the f levels of Np, so the transitions from or to them are unreliable.", "The remaining notes are on the crystal's structure and ground state.", "The magnetic order is undecided, since the lowest states are too close to rank with confidence."]}, "run_times": {"this_property": ["HSE06 single point with band energies (16 atoms, 32 k-points, bands at 1 k-point, spin-polarised): 86 s on 16 vCPUs (Intel Xeon).", "PBEsol+U single point, 2 runs (16 atoms, 12 k-points, spin-polarised): 17 to 22 s each on 4 vCPUs (Intel Xeon).", "PBEsol+U search for the lowest filling of the orbitals (16 atoms, 12 k-points, spin-polarised, light settings): 2.8 min on 4 vCPUs (Intel Xeon).", "HSE06 single point with band energies, with its SCF unconverged, 2 runs (16 atoms, 32 k-points, bands at 1 k-point, spin-polarised): 2.9 to 4.9 min each on 16 vCPUs (Intel Xeon).", "r²SCAN single point with independent-particle optics, 2 runs (16 atoms, 150 k-points, spin-polarised): 70 s (1 k-point for the optics, 47 empty bands) and 7.2 min (86 empty bands, k·p interpolation between the k-points) on 16 vCPUs (Intel Xeon).", "Together these used 4.9 vCPU-hours."]}}